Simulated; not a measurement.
{"formula": "La3Pd2Si3", "space_group": "Cmcm", "property": "relaxed structure and formation energy", "method": {"name": "r²SCAN", "program": "dft", "known_error": "On alloys and other crystals with few anions or none in our tests, it missed measured formation enthalpies by 0.05 eV per atom and volumes by 1.5% on average. Its competing phases and elements may have used any of our builds. Put on one zero, their energies agreed within 0.13 meV per atom in nine of ten, but about one magnetic run in fifty ended in another state."}, "notes": ["A learned potential took the relaxation's first steps, and DFT finished it. No distortion of lower symmetry was looked for, except any that an order of spins or orbitals brings, so the crystal may be unstable against one.", "The hull is built from a list of measured and predicted phases of these elements, in the same method. Most of those were relaxed by a learned potential and then loosely by DFT, which in a few left the potential's cell as it was.", "In our tests the cohesive energies of 22 transition metals missed by 0.4 eV per atom on average, and a compound carries its elements' errors in proportion.", "The states at the Fermi level are averaged over about 0.1 eV.", "A label such as La1 counts that element's sites, in the structure's order.", "The formation energy is relative to double hcp La, fcc Pd (ferromagnetic in r²SCAN, unlike the real metal; the moments lower that metal by about 10 meV per Pd atom) and diamond Si.", "Our list of phases has no other structure of this formula, so none was compared."], "values": {"formation_energy_eV_per_atom": -0.944, "energy_above_hull_meV_per_atom": 8, "cohesive_energy_eV_per_atom": 5.19, "band_gap_eV": 0.0, "states_at_fermi_level_per_eV_per_atom": 0.49, "unenhanced_sommerfeld_coefficient_mJ_per_K2_per_mol_of_atoms": 1.15, "density_g_per_cm3": 6.32, "volume_Å3_per_atom": 23.45, "magnetic_order": "none", "dimensions_of_bonding": 3, "is_polar": false, "nearest_neighbours_Å": {"Si–Si": 2.36, "Pd–Si": 2.51, "La–Pd": 3.09, "La–Si": 3.12}, "neighbours": {"La1": "4 Pd at 3.09 Å, 5 Si (2 at 3.12, 2 at 3.17 and 1 at 3.24 Å) and 2 La at 3.95 Å", "La2": "7 Si at 3.18 to 3.35 Å, 4 Pd (2 at 3.21, 1 at 3.22 and 1 at 3.32 Å) and 1 La at 3.95 Å", "Pd": "3 Si (2 at 2.51 and 1 at 2.60 Å) and 6 La at 3.09 to 3.32 Å", "Si1": "2 Pd at 2.60 Å (106° apart) and 7 La (2 at 3.17, 1 at 3.24 and 4 at 3.35 Å)", "Si2": "1 Si at 2.36 Å, 2 Pd at 2.51 Å and 6 La at 3.12 to 3.33 Å"}, "lowest_mixture_of_other_formulas": [{"formula": "LaPdSi", "space_group": "P2_1/c", "share_of_atoms": 0.675, "formation_energy_eV_per_atom": -0.994, "structure_is_from": "the Materials Project"}, {"formula": "La4Si3", "space_group": "I-43d", "share_of_atoms": 0.175, "formation_energy_eV_per_atom": -0.762, "structure_is_by_analogy": true}, {"formula": "La2PdSi3", "space_group": "P6/mmm", "share_of_atoms": 0.15, "formation_energy_eV_per_atom": -0.984, "structure_is_by_analogy": true}], "energy_above_that_mixture_meV_per_atom": 8}, "structure": {"cell": {"a": 4.315, "b": 11.105, "c": 15.661}, "sites": [["La", "4c", 0, 0.0793, 0.25], ["La", "8f", 0, 0.3587, 0.0944], ["Pd", "8f", 0, 0.3527, 0.6173], ["Si", "4c", 0, 0.7879, 0.25], ["Si", "8f", 0, 0.0787, 0.0507]], "relaxed_in": "r²SCAN", "before_relaxation": {"source": "a calculated one from the Alexandria database", "space_group": "Cmcm", "cell": {"a": 4.324, "b": 11.084, "c": 15.615}, "sites": [["La", "4c", 0, 0.0814, 0.25], ["La", "8f", 0, 0.3608, 0.0953], ["Pd", "8f", 0, 0.3493, 0.6167], ["Si", "4c", 0, 0.7916, 0.25], ["Si", "8f", 0, 0.0789, 0.0506]]}}, "notes_on_the_results": {"notes": ["The relaxed crystal is itself among the listed phases, one built by analogy with a form of Y₃Pd₂Si₃.", "No lower state came from starting with parallel spins."]}, "run_times": {"relaxation_and_ground_state": ["The learned potential PET-MAD, first guess at the structure, which DFT may not use (16 atoms): 12 s on 4 vCPUs (AMD EPYC).", "r²SCAN single point, 2 runs (16 atoms): 19 s (96 k-points, light settings) and 25 s (24 k-points, spin-polarised) on 4 vCPUs (AMD EPYC).", "r²SCAN single point, 3 runs (16 atoms): from 14 s (96 k-points, spin-polarised, light settings) to 21 s (288 k-points) on 16 vCPUs, summing to 51 s.", "r²SCAN relaxation (16 atoms, 120 k-points, 6 steps): 23 s on 16 vCPUs (AMD EPYC).", "r²SCAN single point with band energies (16 atoms, 120 k-points, bands at 130 k-points): 26 s on 16 vCPUs (AMD EPYC).", "Together these used 30 vCPU-minutes."]}}